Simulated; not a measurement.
{"formula": "TiTa5W4", "space_group": "P4/mmm", "property": "magnetic moments under pressure", "method": {"name": "r²SCAN, from cells of slightly less and more volume with the shape and atoms relaxed, at 0 K", "program": "dft", "known_error": "In our tests of r²SCAN on three strongly magnetic metals, the net moment's fall with pressure was within 12% of the measured one in two of them, but three times too small in YFe₂, and in 29 crystals whose d ln m/d ln V was 1 or more, another meta-GGA found no magnetic order in half, and typically differed by a factor of two in the rest."}, "notes": ["The values leave out spin–orbit coupling."], "caution": "The crystal's structure or ground state is in some doubt; see the notes after the results.", "values": {"log_moment_slope_with_log_volume": 5.21, "hydrostatic_bulk_modulus_GPa": 223}, "structure": {"cell": {"a": 3.237, "c": 16.199}, "sites": [["Ti", "1a", 0, 0, 0], ["Ta", "1d", 0.5, 0.5, 0.5], ["Ta", "2h", 0.5, 0.5, 0.1052], ["Ta", "2h", 0.5, 0.5, 0.3015], ["W", "2g", 0, 0, 0.2008], ["W", "2g", 0, 0, 0.4008]], "relaxed_in": "r²SCAN", "starting_structure": "a calculated one from the Alexandria database"}, "ground_state": {"method": "r²SCAN", "program": "dft", "energy_above_hull_meV_per_atom": 33, "magnetic_order": "antiferromagnetic"}, "notes_on_the_results": {"notes": ["With 2% less and more volume (steps of 0.02 in ln V), and the shape and atoms relaxed, in the same magnetic order, the pressure changes by +4.65 and −4.29 GPa, which is a bulk modulus of 223 GPa. Each 1% of volume changes a by 0.34% and c by 0.33%.", "The integral of the spin density's size, which is 0.15 μB per atom, changes by −10.90% when squeezed and by +9.94% when stretched, so d ln m/d ln V is 5.21.", "The remaining notes are on the crystal's structure and ground state.", "Only some starts reach its moments, and DFT often gives such a metal moments that the real one lacks, so this one's may not be real."]}, "run_times": {"this_property": ["r²SCAN relaxation in a fixed cell, 5 runs (40 atoms, 121 k-points, spin-polarised): from 1.9 min (2 steps) to 5.5 min (4 steps) on 16 vCPUs (AMD EPYC), summing to 15 min."]}}